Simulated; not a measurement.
{"formula": "Na2CaBiH", "space_group": "P4/mmm", "property": "refractive index and optical absorption", "method": {"name": "r²SCAN with spin–orbit coupling, by independent particles, with the shift that would give HSE06's gap without the coupling, and without excitons, local fields or phonons", "program": "dft", "known_error": "In our tests it missed 15 measured gaps of compounds of Tl, Pb or Bi by 0.4 eV on average, mostly too low, and eight refractive indices were 4% too high."}, "notes": ["Each transition is smeared by 0.1 eV, which limits how well an onset is placed.", "The remaining notes are on the crystal's structure and ground state.", "Without spin–orbit coupling, the gap in r²SCAN of a compound of Pb, Bi or Po can be far wider than the real one, as it is in PbTe and Bi₂Te₃.", "With spin–orbit coupling a gap in r²SCAN is usually too narrow, so it needn't be nearer the real one than the gap without."], "caution": "Some of these results are doubtful; see the notes after them.", "structure": {"cell": {"a": 4.712, "c": 5.072}, "sites": [["Na", "2e", 0, 0.5, 0.5], ["Ca", "1a", 0, 0, 0], ["Bi", "1c", 0.5, 0.5, 0], ["H", "1b", 0, 0, 0.5]], "relaxed_in": "r²SCAN", "starting_structure": "a calculated one from the Alexandria database"}, "values": {"refractive_index_at_long_wavelengths": 2.86, "electronic_permittivity": 8.2, "refractive_index_at_589_nm": 3.45, "refractive_index_at_589_nm_by_polarisation": {"across c": 3.54, "along c": 3.27}, "birefringence_at_long_wavelengths": 0.329, "birefringence_at_589_nm": 0.27, "abbe_number": null, "onset_of_direct_absorption_at_1_per_μm_eV": 1.46, "onset_above_band_gap_eV": 1.05, "onset_of_direct_absorption_at_10_per_μm_eV": 2.19, "direct_absorption_at_589_nm_per_μm": 8.3, "efficiency_of_an_ideal_solar_cell_0.5_μm_thick_by_direct_absorption_percent": 3.9}, "ground_state": {"method": "r²SCAN", "program": "dft", "energy_above_hull_meV_per_atom": 23, "magnetic_order": "none"}, "notes_on_the_results": {"notes": ["Every transition is moved up by 0.25 eV, which without the coupling would make the least direct gap 1.99 eV, as in HSE06. The coupling narrows r²SCAN's least direct gap by 0.54 eV, to 1.20 eV, which the shift makes 1.46 eV. It narrows r²SCAN's band gap by 0.48 eV, and the same change turns the 0.88 eV in HSE06 into 0.40 eV.", "Some polarisation reaches 1 per μm at 1.46 eV, and at 2.18 eV all of them do, a spread of 0.72 eV. By axis, it is first reached at 1.46 eV across c and 2.18 eV along c.", "Up to 8 eV, the mean ε₂, smoothed by 0.1 eV, has peaks of 13 at 3.3 eV and 3.8 at 7.0 eV.", "Light of 589 nm lies above the direct gap, so the index there is the real part of a complex one, which we haven't tested and which can change fast with the wavelength. The mean index rises by 0.4695 from 656 to 486 nm, for an Abbe number of 5.2, which doesn't count, since the crystal absorbs at or near those wavelengths.", "Sunlight (AM1.5G) offers 66.9 mA/cm² above the band gap of 0.40 eV, of which a film 500 nm thick on a mirror, with no reflection at its front, absorbs 30.0 by direct transitions. With only the radiative loss of a perfect absorber with that gap, a film's efficiency would be 3.9%. With so indirect a gap a real film also absorbs with a phonon's help, as silicon does, and could be far more efficient.", "Without the coupling, by the same functional and shift, absorption would reach 1 per μm at 1.99 eV, which is 1.11 eV above its band gap of 0.88 eV; the spread between polarisations would be 0.56 eV; at 589 nm the absorption would be 10 per μm and the index 3.67; a film's efficiency would be 7.6%."]}, "run_times": {"this_property": ["r²SCAN single point (5 atoms, 5×5×5 k-mesh): 5 s on 4 vCPUs (Intel Xeon).", "HSE06 single point (5 atoms, 128 k-points): 8 s on 16 vCPUs (Intel Xeon).", "r²SCAN+SOC single point with band energies (5 atoms, 128 k-points, with a search for the band edges over many further k-points): 4 s on 16 vCPUs (AMD EPYC).", "r²SCAN+SOC single point with independent-particle optics (5 atoms, 250 k-points, 31,250-point k-mesh for the optics, 98 bands): 5.1 min on 16 vCPUs (Intel Xeon).", "r²SCAN single point with independent-particle optics (5 atoms, 250 k-points, 31,250-point k-mesh for the optics, 49 bands): 38 s on 16 vCPUs (Intel Xeon).", "r²SCAN single point with independent-particle optics (5 atoms, 288 k-points, 144-point k-mesh for the optics, 49 bands, k·p interpolation between the k-points): 23 s on 4 vCPUs (Intel Xeon).", "Together these used 97 vCPU-minutes."]}}